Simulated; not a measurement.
{"formula": "KAl2(PO4)2F·4H2O", "space_group": "Pba2", "property": "Seebeck coefficient against doping and temperature", "of": {"carriers": "holes"}, "method": {"name": "Boltzmann equation at a constant relaxation time, on r²SCAN's bands with spin–orbit coupling and without rVV10", "program": "The DFT code and BoltzTraP2 26.3.1", "known_error": "In our only tests with gaps over 1 eV in r²SCAN, on three oxides and TiCoSb, whose gaps reach 2.2 eV, it fell short of all 14 measured coefficients, typically by a third. Our checks add no k-points between the lines that a note describes, so a value can occasionally be off by several times what they show, above all where many bands cross near an edge, as in a supercell."}, "notes": ["Each mass is that of one parabolic band with as many holes and the same conductivity or Seebeck coefficient.", "The values without an axis are for grains of all orientations side by side.", "While one sign of carrier conducts, the coefficient depends on how the relaxation time changes with energy, and not on its length. The second set of values has scattering in proportion to the density of states, which in doped crystals missed measurements by more, nearly always falling short, and sometimes had the wrong sign.", "Doping only moves the Fermi level in the static crystal's bands, which is crude at 10²¹ per cm³. Phonon drag and polarons are left out, and whether the crystal can be so doped or so heated isn't calculated.", "The remaining notes are on the crystal's structure and ground state.", "The gap in r²SCAN+rVV10 is typically 20 to 30% too narrow, by our tests."], "caution": "Some of these results are doubtful; see the notes after them.", "structure": {"cell": {"a": 9.249, "b": 9.712, "c": 5.474}, "sites": [["K", "2a", 0, 0, 0.0011], ["Al", "4c", 0.1431, 0.3906, 0.0464], ["H", "4c", 0.0178, 0.729, 0.3637], ["H", "4c", 0.1468, 0.227, 0.4006], ["H", "4c", 0.2156, 0.8845, 0.4404], ["H", "4c", 0.2252, 0.5392, 0.4109], ["P", "4c", 0.1452, 0.6764, 0.7939], ["O", "4c", 0.0204, 0.324, 0.8133], ["O", "4c", 0.0725, 0.248, 0.2761], ["O", "4c", 0.1846, 0.7091, 0.5266], ["O", "4c", 0.2105, 0.536, 0.8614], ["O", "4c", 0.2021, 0.7864, 0.9693], ["O", "4c", 0.2369, 0.9585, 0.3227], ["F", "2b", 0, 0.5, 0.1803]], "relaxed_in": "r²SCAN+rVV10", "starting_structure": "a measured one from the Crystallography Open Database"}, "values": {"net_doping_per_cm3": [1e+18, 1e+19, 1e+20, 1e+21], "seebeck_coefficient_microvolt_per_K": {"300 K": [808, 610, 411, 208], "600 K": [834, 636, 437, 235], "900 K": [851, 653, 454, 253]}, "seebeck_coefficient_with_scattering_by_density_of_states_microvolt_per_K": {"300 K": [858, 660, 462, 261], "600 K": [880, 682, 483, 280], "900 K": [879, 680, 481, 278]}, "seebeck_coefficient_by_axis_microvolt_per_K": {"a": {"300 K": [803, 604, 406, 202], "600 K": [824, 626, 427, 224], "900 K": [844, 646, 447, 246]}, "b": {"300 K": [811, 613, 414, 211], "600 K": [832, 634, 435, 233], "900 K": [846, 648, 449, 248]}, "c": {"300 K": [816, 618, 420, 222], "600 K": [868, 669, 471, 272], "900 K": [882, 684, 485, 284]}}, "conductivity_over_relaxation_time_1e18_per_ohm_m_s": {"300 K": [0.0012, 0.012, 0.12, 1.2], "600 K": [0.001, 0.01, 0.1, 0.99], "900 K": [0.0009, 0.009, 0.09, 0.88]}, "conductivity_over_relaxation_time_by_axis_1e18_per_ohm_m_s": {"a": {"300 K": [0.0015, 0.015, 0.15, 1.5], "600 K": [0.0012, 0.012, 0.12, 1.1], "900 K": [0.001, 0.01, 0.1, 0.97]}, "b": {"300 K": [0.0018, 0.018, 0.18, 1.7], "600 K": [0.0015, 0.015, 0.15, 1.4], "900 K": [0.0013, 0.013, 0.13, 1.2]}, "c": {"300 K": [0.00041, 0.0041, 0.041, 0.39], "600 K": [0.00041, 0.0041, 0.041, 0.41], "900 K": [0.00043, 0.0043, 0.043, 0.43]}}, "fermi_level_below_the_valence_band_top_eV": {"300 K": [-0.2, -0.14, -0.08, -0.02], "600 K": [-0.43, -0.31, -0.19, -0.06], "900 K": [-0.66, -0.49, -0.31, -0.12]}, "conductivity_mass_in_electron_masses": {"300 K": [23, 23, 23, 24], "600 K": [28, 28, 28, 28], "900 K": [31, 31, 31, 32]}, "seebeck_mass_in_electron_masses": {"300 K": [11, 11, 11, 10], "600 K": [7.0, 7.0, 6.9, 6.5], "900 K": [5.3, 5.3, 5.3, 5.0]}, "highest_power_factor_over_relaxation_time_1e10_W_per_m_K2_s": {"300 K": 5.2, "600 K": 5.5, "900 K": 5.6}, "doping_at_that_power_factor_per_cm3": {"300 K": 1e+21, "600 K": 1e+21, "900 K": 1e+21}, "seebeck_coefficient_at_that_power_factor_microvolt_per_K": {"300 K": 208, "600 K": 235, "900 K": 253}, "gap_of_these_bands_eV": 5.88}, "ground_state": {"method": "r²SCAN+rVV10", "program": "dft", "energy_above_hull_meV_per_atom": 0, "magnetic_order": "none"}, "notes_on_the_results": {"notes": ["The holes are so heavy that they may hop rather than move in bands, which the calculation assumes.", "The bands have a gap of 5.88 eV, against a gap of 5.88 eV without spin–orbit coupling. Without spin–orbit coupling the ground state has a narrower gap, of 5.73 eV, but these bands' own was kept.", "Within 0.3 eV of their top, the valence bands have maxima at the zone-boundary point k = (0.5, 0.5, 0) (one valley), at the zone-boundary point k = (0.5, 0.5, 0) (one valley, 0.01 eV lower), at Γ (one valley, 0.08 eV lower) and at the zone-boundary point k = (0.5, 0, 0) (one valley, 0.19 eV lower). Here k is in the reciprocal axes of the conventional cell. Valleys with a barrier of under 15 meV between them count as one. Where two bands cross, the interpolation can make the crossing look like a valley.", "The sums count the calculated bands' states within 1.2 eV of the band edges, with BoltzTraP2's limit on the Fermi function's argument (fd._FD_XMAX) set to 60. For the second set, our script finds the mean squared velocity at each energy in bins of 0.005 meV, on up to eight randomly shifted k-meshes.", "BoltzTraP2 interpolated the bands from 269 k-points that symmetry leaves distinct, and misses further points near the edges by about 1 meV. The crystal's lattice planes lie up to 9.7 Å apart, so each k-point near a band edge was put on a line of 12 across the zone, at right angles to those planes. As a check, the sums were repeated with lines of half as many, and with a Fourier series that is smoother from one line to the next, each time with other random shifts. That changes the given tables of Seebeck coefficients and conductivities by 4% or less, with a coefficient's size taken as at least 86 μV/K and at most 500.", "The highest power factor is sought among the dopings of 10¹⁷ to 10²¹ per cm³ that give the coefficient the carriers' own sign, and leave the Fermi level within 0.5 eV of the gap. At 300, 600 and 900 K it is still rising at one of those limits."]}, "run_times": {"this_property": ["r²SCAN single point (52 atoms, 24 k-points): 34 s on 4 vCPUs (AMD EPYC).", "r²SCAN single point (52 atoms, 90 k-points): 51 s on 16 vCPUs (Intel Xeon).", "r²SCAN single point with band energies, 2 runs (52 atoms, 24 k-points): 20 s (bands at 12 k-points) and 35 s (bands at 59 k-points) on 16 vCPUs (AMD EPYC).", "r²SCAN+SOC single point with band energies, 3 runs (52 atoms, 24 k-points): from 1.8 min (bands at 24 k-points) to 2.7 min (bands at 73 k-points) on 16 vCPUs (Intel Xeon), summing to 6.8 min.", "r²SCAN+SOC single point with band energies, 2 runs (52 atoms, 24 k-points): 4.4 min (bands at 96 k-points) and 7.1 min (bands at 97 k-points) on 16 vCPUs (Intel Xeon).", "BoltzTraP2, band interpolation and Boltzmann transport, 3 runs (52 atoms, 28 bands): from 27 s to 28 s (both of those: 269 irreducible k-points) on 4 vCPUs (AMD EPYC), summing to 82 s.", "BoltzTraP2, band interpolation and search for valleys (52 atoms, 28 bands, 82 irreducible k-points): 2 s on 4 vCPUs (Intel Xeon).", "Together these used 5.5 vCPU-hours."]}}